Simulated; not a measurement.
{"material": "ZrMoSi", "space_group": "Pnma (62)", "method": "Plane-wave PAW DFT in our DFT code, on a perfect, fully ordered crystal, which may really be disordered, or stable only at another pressure or temperature. The main method, r²SCAN, relaxed it at 0 K within its space group, and searched its primitive cell for a lower electronic or magnetic state. Its Fermi surface is in r²SCAN, PBEsol, LAK (the meta-GGA of Lebeda, Aschebrock and Kümmel), HSE06 and r²SCAN with spin–orbit coupling, all from that structure and any moments, with no further search. Spin–orbit coupling is left out unless it's named. The interpolated bands were cut into sheets at a row of energies, for a thermal mean at 295 K, and Chambers's formula was summed over the electrons' semiclassical orbits on them, without magnetic breakdown. Except in any section on phonons, the scattering isn't calculated. Every state is assumed to have either the same mean free path λ or the same relaxation time, whose size then cancels from the weak-field Hall coefficient. In r²SCAN with spin–orbit coupling the sheets are the program's coarser ones, since the run with the usual ones failed. The Hall tensors for assumed scattering in r²SCAN with spin–orbit coupling, at 295 K, and any bands' parts of them, come instead from further runs, in which our own code summed the weak-field limit of Chambers's formula over the sheets' triangles, with no orbits. Those sheets were cut at the usual accuracy, though in r²SCAN with spin–orbit coupling without the program's optional refinement.", "definitions": "The Hall tensor R is that of E = (R B) × J, and is negative for electrons. Its mean is a third of its trace. The Hall density is 1/|eR|, from that mean, and counts the carriers only for a single round pocket. ρλ is the resistivity times an equal path, and its mean is that of the mean conductivity. The Hall mobility is the size of the mean R over the mean resistivity, so in an anisotropic metal it mixes directions. It's left out where the anisotropy is extreme, or puts it above the mobility for every choice of axes. The ballistic conductance is per area of the named plane. x lies along a, y in the plane of a and b, and z at right angles to both.", "tests": "Our tests, as shares of a Hall tensor's largest component (or of 0.5e-10 m³/C, if that is more), for assumed scattering: in the main method, finer meshes and sheets moved about 4,000 metals' tensors at 0 K by a median 0.3%, about one in 100 by over 10%, and the worst by 56%. Our own sum over the triangles stands in for the orbits where the usual sheets failed, where ρλ differs over tenfold between directions, or where the tensors at 0 and 295 K lie very far apart. In PBEsol, VASP with BoltzTraP2 repeated 131 cells of up to 8 atoms within a median 2.5% for equal paths and 5% for equal times, though a tenth were over about 20% off, and the worst 73%. The finer settings moved the mean transverse magnetoresistance at 100 T nm by a median 0.3% of itself and up to 20%, where it's over 0.001%. HSE06's k-mesh is twice as coarse as the others', and neither it nor the phonons' meshes were tested.", "lab_check": "Our Hall coefficients missed their lab check, which was fixed beforehand for equal paths. In 15 nonmagnetic compounds at room temperature, two of them silicides and none an aluminide, the main method's differed from the measured ones by a median 59%, with one sign wrong, and 5 of 14 elements' signs were wrong too. For equal times the compounds' differed by 57%, with no sign wrong. With the phonons' own scattering they differed by 39%, with no sign wrong, in the 14 that gave a value. Most of the measurements are of films or were read off figures, and three doubtful ones were left out. Other studies of three of our worst misses, which we looked for only afterwards, differ from those used by up to tenfold and lie nearer to ours, so these figures may overstate our errors up to twofold.", "series": ["Crystals in Pnma with 4 Si, 4 Zr and 4 X in the primitive cell: Hall coefficients"], "doubts": ["Some of these results are doubtful; see the notes after them."], "with_the_phonons'_scattering": "Its phonons weren't calculated, so its stability is unchecked too.", "Hall_coefficient_at_295_K_for_assumed_scattering_1e-10_m3_C": {"r²SCAN": {"equal_mean_free_paths": {"field along a": 1.25, "field along b": -3.65, "field along c": -0.658, "mean": -1.02}, "equal_relaxation_times": {"field along a": -0.711, "field along b": -6.43, "field along c": 0.635, "mean": -2.17}}, "PBEsol": {"equal_mean_free_paths": {"field along a": 0.51, "field along b": -4.72, "field along c": -2.34, "mean": -2.18}, "equal_relaxation_times": {"field along a": -1.1, "field along b": -6.25, "field along c": -1.35, "mean": -2.9}}, "LAK": {"equal_mean_free_paths": {"field along a": 1.98, "field along b": -3.56, "field along c": 1.93, "mean": 0.119}, "equal_relaxation_times": {"field along a": -0.396, "field along b": -7.57, "field along c": 2.39, "mean": -1.86}}, "HSE06": {"equal_mean_free_paths": {"field along a": 3.19, "field along b": -2.76, "field along c": 5.18, "mean": 1.87}, "equal_relaxation_times": {"field along a": 0.047, "field along b": -7.88, "field along c": 4.2, "mean": -1.21}}, "r²SCAN with spin–orbit coupling": {"equal_mean_free_paths": {"field along a": 1.67, "field along b": -4.54, "field along c": 0.416, "mean": -0.819}, "equal_relaxation_times": {"field along a": -0.417, "field along b": -6.95, "field along c": 0.928, "mean": -2.15}}}, "its_mean_for_equal_paths": {"sign": "The methods disagree on its sign.", "range_across_methods_1e-10_m3_C": 4.05, "as_percent_of_their_mean_size": 340.0, "equal_times_give_the_opposite_sign_in": ["LAK", "HSE06"]}, "from_that_mean": {"r²SCAN": {"sign": "as of electrons", "Hall_density_1e22_per_cm3": 6.13, "Hall_density_per_atom": 1.03, "Hall_mobility_for_each_nm_of_path_cm2_V_s": 0.473}, "PBEsol": {"sign": "as of electrons", "Hall_density_1e22_per_cm3": 2.86, "Hall_density_per_atom": 0.482, "Hall_mobility_for_each_nm_of_path_cm2_V_s": 1.08}, "r²SCAN with spin–orbit coupling": {"sign": "as of electrons", "Hall_density_1e22_per_cm3": 7.62, "Hall_density_per_atom": 1.28, "Hall_mobility_for_each_nm_of_path_cm2_V_s": 0.366}}, "by_band_in_r²SCAN_for_equal_paths": {"about": "The bands near the Fermi level, upwards in energy, but for those with next to no part. Two that a screw axis sticks together on a face of the zone count as one.", "bands": [{"percent_of_the_conductivity": 53.9, "part_of_the_mean_Hall_coefficient_1e-10_m3_C": 8.48}, {"percent_of_the_conductivity": 44.3, "part_of_the_mean_Hall_coefficient_1e-10_m3_C": -8.71}, {"percent_of_the_conductivity": 1.9, "part_of_the_mean_Hall_coefficient_1e-10_m3_C": -0.786}]}, "magnetoresistance": {"about": "The rise of the resistivity in a field, in % and to no finer than 0.001, for equal paths. It depends only on the field times the path. A mean is over fields and currents along x, y and z. These values have no lab check.", "transverse_mean": {"r²SCAN": {"100 T nm": 3.2, "1000 T nm": 80.0}, "PBEsol": {"100 T nm": 3.1, "1000 T nm": 76.0}, "LAK": {"100 T nm": 3.2, "1000 T nm": 83.0}, "HSE06": {"100 T nm": 3.2, "1000 T nm": 85.0}, "r²SCAN with spin–orbit coupling": {"100 T nm": 4.0, "1000 T nm": 89.0}}, "longitudinal_mean": {"r²SCAN": {"100 T nm": 1.3, "1000 T nm": 26.0}, "PBEsol": {"100 T nm": 1.4, "1000 T nm": 27.0}, "LAK": {"100 T nm": 1.3, "1000 T nm": 26.0}, "HSE06": {"100 T nm": 1.3, "1000 T nm": 26.0}, "r²SCAN with spin–orbit coupling": {"100 T nm": 1.2, "1000 T nm": 20.0}}, "in_r²SCAN_at_100_T_nm": {"field along x": {"current along x": 1.2, "current along y": 2.8, "current along z": 2.1}, "field along y": {"current along x": 3.2, "current along y": 1.5, "current along z": 2.9}, "field along z": {"current along x": 3.8, "current along y": 4.1, "current along z": 1.2}}}, "Fermi_surface": {"r²SCAN": {"rho_lambda_1e-16_ohm_m2": {"along a": 17.8, "along b": 27.6, "along c": 21.3, "mean": 21.5}, "mean_speed_1e5_m_s": 3.96, "ballistic_conductance_1e15_S_m2": {"(001)": 0.354, "(100)": 0.396, "(010)": 0.307, "(110)": 0.322, "(101)": 0.376, "(011)": 0.307, "(111)": 0.324}}, "PBEsol": {"rho_lambda_1e-16_ohm_m2": {"along a": 17.0, "along b": 24.7, "along c": 20.5, "mean": 20.3}, "mean_speed_1e5_m_s": 3.63, "ballistic_conductance_1e15_S_m2": {"(001)": 0.37, "(100)": 0.416, "(010)": 0.335, "(110)": 0.35, "(101)": 0.396, "(011)": 0.333, "(111)": 0.349}}, "LAK": {"rho_lambda_1e-16_ohm_m2": {"along a": 18.7, "along b": 29.5, "along c": 22.2, "mean": 22.7}, "mean_speed_1e5_m_s": 4.14, "ballistic_conductance_1e15_S_m2": {"(001)": 0.339, "(100)": 0.376, "(010)": 0.289, "(110)": 0.302, "(101)": 0.358, "(011)": 0.29, "(111)": 0.306}}, "HSE06": {"rho_lambda_1e-16_ohm_m2": {"along a": 20.2, "along b": 32.1, "along c": 23.5, "mean": 24.3}, "mean_speed_1e5_m_s": 4.81, "ballistic_conductance_1e15_S_m2": {"(001)": 0.319, "(100)": 0.35, "(010)": 0.267, "(110)": 0.279, "(101)": 0.333, "(011)": 0.269, "(111)": 0.283}}, "r²SCAN with spin–orbit coupling": {"rho_lambda_1e-16_ohm_m2": {"along a": 18.7, "along b": 28.0, "along c": 22.2, "mean": 22.4}, "mean_speed_1e5_m_s": 3.85, "ballistic_conductance_1e15_S_m2": {"(001)": 0.339, "(100)": 0.378, "(010)": 0.297, "(110)": 0.312, "(101)": 0.36, "(011)": 0.298, "(111)": 0.314}}}, "at_0_K": {"Hall_coefficient_1e-10_m3_C": {"r²SCAN": {"equal_mean_free_paths": {"field along a": 1.04, "field along b": -3.11, "field along c": -0.344, "mean": -0.803}, "equal_relaxation_times": {"field along a": -0.806, "field along b": -6.02, "field along c": 0.873, "mean": -1.99}}}, "largest_change_of_a_component_with_finer_meshes_and_sheets_in_r²SCAN": {"equal_mean_free_paths": {"1e-10_m3_C": 0.006, "percent_of_the_largest_component": 0.2}, "equal_relaxation_times": {"1e-10_m3_C": 0.009, "percent_of_the_largest_component": 0.2}}}, "copper_calculated_likewise": {"Hall_coefficient_at_295_K_1e-10_m3_C": {"with_the_phonons'_scattering": {"r²SCAN": -0.399, "PBEsol": -0.389, "RPBE": -0.477}, "equal_mean_free_paths": {"r²SCAN": -0.357, "PBEsol": -0.358, "LAK": -0.35, "HSE06": -0.375}, "equal_relaxation_times": {"r²SCAN": -0.452, "PBEsol": -0.453, "LAK": -0.444, "HSE06": -0.472}}, "transverse_magnetoresistance_at_100_T_nm_percent": {"r²SCAN": 0.027, "PBEsol": 0.027, "LAK": 0.027, "HSE06": 0.028}}, "structure_in_r²SCAN": {"conventional_cell": {"lengths_A": [6.9794, 3.5264, 8.2183], "angles_deg": [90.0, 90.0, 90.0]}, "primitive_vectors_A": [[6.9794, 0.0, 0.0], [0.0, 3.5264, 0.0], [0.0, 0.0, 8.2183]], "fractional_sites": [["Zr", 0.0433, 0.25, 0.1679], ["Zr", 0.4567, 0.75, 0.6679], ["Zr", 0.9567, 0.75, 0.8321], ["Zr", 0.5433, 0.25, 0.3321], ["Mo", 0.1309, 0.25, 0.5608], ["Mo", 0.3691, 0.75, 0.0608], ["Mo", 0.8691, 0.75, 0.4392], ["Mo", 0.6309, 0.25, 0.9392], ["Si", 0.2567, 0.25, 0.863], ["Si", 0.2433, 0.75, 0.363], ["Si", 0.7433, 0.75, 0.137], ["Si", 0.7567, 0.25, 0.637]]}, "notes_on_the_results": {"doubts": ["For a field along at least one axis, the Hall coefficient's sign depends on the scattering.", "In r²SCAN its bands' parts of the mean Hall coefficient for equal paths nearly cancel, so unequal scattering could change even its sign."]}, "run_times": ["r²SCAN relaxation of the crystal, with a search for lower electronic states, in our DFT code (12 atoms): 117 s on 32 vCPUs (AMD EPYC).", "r²SCAN Fermi sheets at 295 K, with their orbits in a magnetic field, in our DFT code (12 atoms): 650 s on 16 vCPUs (AMD EPYC 9755).", "r²SCAN Fermi sheets at 0 K, with their orbits in a magnetic field, in our DFT code, 2 runs (12 atoms): 54 to 81 s each on 16 vCPUs (AMD EPYC, Intel Xeon).", "PBEsol Fermi sheets at 295 K, with their orbits in a magnetic field, in our DFT code (12 atoms): 444 s on 16 vCPUs (Intel Xeon).", "LAK Fermi sheets at 295 K, with their orbits in a magnetic field, in our DFT code (12 atoms): 380 s on 16 vCPUs (AMD EPYC).", "HSE06 Fermi sheets at 295 K, with their orbits in a magnetic field, in our DFT code (12 atoms): 324 s on 16 vCPUs (AMD EPYC 9755).", "r²SCAN with spin–orbit coupling Fermi sheets at 295 K, with their orbits in a magnetic field, in our DFT code, in which at least one calculation stopped for want of memory: 173 s on 16 vCPUs (AMD EPYC).", "r²SCAN with spin–orbit coupling Fermi sheets at 295 K, with their orbits in a magnetic field, in our DFT code (12 atoms): 81 s on 16 vCPUs (AMD EPYC).", "r²SCAN with spin–orbit coupling Fermi sheets at 295 K, for the sum over their triangles, in our DFT code (12 atoms): 104 s on 16 vCPUs (AMD EPYC)."]}